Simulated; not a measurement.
{"formula": "Pd7SnAs2Te2", "space_group": "I4/mmm", "property": "relaxed structure and formation energy", "method": {"name": "r²SCAN", "program": "dft", "known_error": "On compounds other than oxides and halides in our tests, it missed measured formation enthalpies by 0.06 eV per atom and volumes by 1.6% on average. Its competing phases and elements may have used any of our builds. Put on one zero, their energies agreed within 0.13 meV per atom in nine of ten, but about one magnetic run in fifty ended in another state."}, "notes": ["A learned potential took the relaxation's first steps, and DFT finished it. No distortion of lower symmetry was looked for, except any that an order of spins or orbitals brings, so the crystal may be unstable against one.", "The values with spin–orbit coupling rest on a further run, with no atom moved. All the others leave it out.", "The hull is built from a list of measured and predicted phases of these elements, in the same method. Most of those were relaxed by a learned potential and then loosely by DFT, which in a few left the potential's cell as it was.", "In our tests the cohesive energies of 22 transition metals missed by 0.4 eV per atom on average, and a compound carries its elements' errors in proportion.", "The states at the Fermi level are averaged over about 0.1 eV.", "A label such as Pd1 counts that element's sites, in the structure's order.", "Our list of phases has no other structure of this formula, so none was compared."], "values": {"formation_energy_eV_per_atom": -0.406, "energy_above_hull_meV_per_atom": 21, "cohesive_energy_eV_per_atom": 3.93, "band_gap_eV": 0.0, "states_at_fermi_level_per_eV_per_atom": 0.32, "unenhanced_sommerfeld_coefficient_mJ_per_K2_per_mol_of_atoms": 0.75, "density_g_per_cm3": 9.08, "volume_Å3_per_atom": 19.33, "magnetic_order": "none", "formation_energy_with_spin_orbit_eV_per_atom": -0.4, "band_gap_with_spin_orbit_eV": 0.0, "states_at_fermi_level_with_spin_orbit_per_eV_per_atom": 0.33, "dimensions_of_bonding": 3, "is_polar": false, "nearest_neighbours_Å": {"Pd–As": 2.42, "Pd–Te": 2.69, "Pd–Sn": 2.8}, "neighbours": {"Pd1": "4 Sn at 2.80 Å and 8 Pd at 2.86 Å [cuboctahedron]", "Pd2": "1 As at 2.42 Å and 5 Te (1 at 2.69 and 4 at 2.81 Å) [PdAsTe₅ octahedron, angles 85 to 95°]", "Pd3": "2 As at 2.46 Å (107° apart), 6 Pd (4 at 2.80 and 2 at 2.86 Å) and 2 Sn at 2.86 Å", "Sn": "12 Pd (4 at 2.80 and 8 at 2.86 Å) [cuboctahedron]", "As": "5 Pd (1 at 2.42 and 4 at 2.46 Å)", "Te": "5 Pd (1 at 2.69 and 4 at 2.81 Å) [TePd₅ square pyramid]"}, "shortest_distances_of_other_pairs_Å": {"Sn–Sn": 3.96}, "lowest_mixture_of_other_formulas": [{"formula": "Pd5SnAs", "space_group": "P4/mmm", "share_of_atoms": 0.583, "formation_energy_eV_per_atom": -0.48, "structure_is_by_analogy": true}, {"formula": "PdTe2", "space_group": "P-3m1", "share_of_atoms": 0.188, "formation_energy_eV_per_atom": -0.334, "structure_is_from": "the Materials Project"}, {"formula": "PdAs2", "space_group": "Pa-3", "share_of_atoms": 0.125, "formation_energy_eV_per_atom": -0.345, "structure_is_from": "the Materials Project"}, {"formula": "Pd3Te2", "space_group": "R32", "share_of_atoms": 0.104, "formation_energy_eV_per_atom": -0.398, "structure_is_from": "OQMD"}], "energy_above_that_mixture_meV_per_atom": 21}, "structure": {"cell": {"a": 3.957, "c": 29.618}, "sites": [["Pd", "2a", 0, 0, 0], ["Pd", "4e", 0, 0, 0.2007], ["Pd", "8g", 0, 0.5, 0.0698], ["Sn", "2b", 0, 0, 0.5], ["As", "4e", 0, 0, 0.1189], ["Te", "4e", 0, 0, 0.2917]], "relaxed_in": "r²SCAN", "before_relaxation": {"source": "a calculated one from the Alexandria database", "space_group": "I4/mmm", "cell": {"a": 3.985, "c": 29.981}, "sites": [["Pd", "2a", 0, 0, 0], ["Pd", "4e", 0, 0, 0.2007], ["Pd", "8g", 0, 0.5, 0.0701], ["Sn", "2b", 0, 0, 0.5], ["As", "4e", 0, 0, 0.1193], ["Te", "4e", 0, 0, 0.2909]]}}, "notes_on_the_results": {"notes": ["Through its 1 As and 5 Te, Pd2 shares edges with 8 Pd, and corners with 8 Pd (Pd–As/Te–Pd 126 to 171°). Through its 2 As, Pd3 shares corners with 8 Pd (Pd–As–Pd 69 to 126°). That count leaves out Sn.", "The formation energy is relative to fcc Pd (ferromagnetic in r²SCAN, unlike the real metal; the moments lower that metal by about 10 meV per Pd atom), grey Sn, black As (not its usual form) and trigonal Te.", "No lower state came from starting with parallel spins."]}, "run_times": {"relaxation_and_ground_state": ["The learned potential PET-MAD, first guess at the structure, which DFT may not use (12 atoms): 12 s on 4 vCPUs (AMD EPYC).", "r²SCAN single point, 5 runs (12 atoms): from 17 s (243 k-points, light settings) to 34 s (400 k-points) on 4 vCPUs (AMD EPYC), summing to 2.2 min.", "r²SCAN relaxation (12 atoms, 200 k-points, 5 steps): 14 s on 16 vCPUs (Intel Xeon).", "r²SCAN single point with band energies (12 atoms, 200 k-points, bands at 119 k-points): 13 s on 16 vCPUs (AMD EPYC).", "r²SCAN single point with density of states (12 atoms, 81 k-points, 648-point k-mesh for the density of states): 33 s on 4 vCPUs (AMD EPYC).", "r²SCAN+SOC single point with density of states (12 atoms, 81 k-points, 648-point k-mesh for the density of states): 28 s on 16 vCPUs (AMD EPYC).", "Together these used 27 vCPU-minutes."]}}